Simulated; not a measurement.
{"formula": "Ca2ScIrO6", "space_group": "C2/m", "property": "magnetocrystalline anisotropy and orbital moments", "method": {"name": "r²SCAN with spin–orbit coupling, by second variation with a local stand-in for r²SCAN's exchange–correlation kernel in the spins' response", "program": "dft", "known_error": "On 20 ferromagnetic metals in our tests, given their measured structures and orders, it had the measured easy direction for 15 and the anisotropy constant within a factor of two for 10, but another order can reverse its sign."}, "notes": ["These values belong to the calculated collinear order, which may well not be the real one, and another order would have others.", "The finest k-mesh has 2,744 points, with 76 empty bands and a smearing of 0.1 eV.", "An element's sites are numbered as they come in the structure.", "The remaining notes are on the crystal's structure and ground state.", "Without a U, r²SCAN can turn an insulating oxide or halide with moments into a metal.", "The magnetic orders were compared without spin–orbit coupling, which is strong on Ir, and can change which is lowest.", "r²SCAN can give a metal moments that are too large, or that the real one lacks, and can choose the wrong order."], "caution": "The crystal's structure or ground state is in some doubt; see the notes after the results.", "structure": {"cell": {"a": 9.492, "b": 5.552, "c": 5.561, "beta": 125.12}, "sites": [["Ca", "4i", 0.2477, 0, 0.7283], ["Sc", "2a", 0, 0, 0], ["Ir", "2d", 0, 0.5, 0.5], ["O", "4i", 0.2602, 0, 0.1605], ["O", "8j", 0.0555, 0.2547, 0.3129]], "relaxed_in": "r²SCAN", "starting_structure": "a calculated one, made by putting other elements into a structure from the Materials Project or the Crystallography Open Database and relaxing it with the learned potential PET-OMat"}, "values": {"anisotropy_constant_MJ_per_m3": null}, "ground_state": {"method": "r²SCAN", "program": "dft", "energy_above_hull_meV_per_atom": 21, "magnetic_order": "ferromagnetic"}, "notes_on_the_results": {"notes": ["None of the figures below is given as a value, since it is an oxide or a halide that comes out as a metal, which is often false and then spoils the anisotropy.", "Spin–orbit coupling is added to the collinear state by second variation. In r²SCAN the spin moments within atomic spheres are Ir 0.84, O1 0.15, O2 0.11 μB. The net spin moment gives μ₀M = 0.19 T.", "The easiest direction comes out as [−0.35 0 1]. Spins along b cost 3.30 meV per magnetic atom more, and along [203], the hardest, 34.17. The barrier between the first two is K = 4.41 MJ/m³, to within about 0.22 from the k-points and their smearing.", "Orbital moments within atomic spheres, in second variation, with the spins along [−0.35 0 1] and then along b, and positive where parallel to the atom's spin: Ir 0.253 and 0.221; O1 0.014 and 0.013; O2 0.019 and 0.019 μB.", "The remaining notes are on the crystal's structure and ground state.", "The crystal lies 21 meV per atom above another structure of this formula, one from Alexandria in space group P2_1/c.", "By the formula's charges, its Ir has four 5d electrons, and in an octahedron spin–orbit coupling usually leaves such an ion with no moment (J = 0). So the real crystal may well have no moments on Ir, and no order of them. In our tests K₂OsBr₆ and Ba₂YIrO₆ kept their moments even with the coupling, though both are really non-magnetic (Warzanowski et al., doi:10.1103/PhysRevB.108.125120, 2023; and Hammerath et al., arXiv:1707.06027, 2017)."]}, "run_times": {"this_property": ["r²SCAN single point with force-theorem magnetic anisotropy, 2 runs (10 atoms, 7×7×7 k-mesh, spin-polarised): 48 s and 81 s (14×14×14 k-mesh for the non-self-consistent bands) on 16 vCPUs.", "pymatgen, Ewald sums of magnetic dipoles: 1 s on 4 vCPUs (AMD EPYC).", "Together these used 34 vCPU-minutes."]}}